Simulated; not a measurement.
{"film": "amorphous In–Mg–Zn oxide (In:Mg:Zn = 3:1:2)", "defect": "one added H", "series": "Added H atoms in amorphous In–Mg–Zn oxide (In:Mg:Zn = 3:1:2), from site to site", "method": "Plane-wave PAW DFT in our DFT code, at the one k-point (¼, ¼, ¼) and at the film's own fixed lattice. r²SCAN found the structures, with the middle of a smooth cutoff at 330 eV in the searches and then at 540 eV. HSE06, DD-PBE0 and HISS are single points at those structures, at 510 eV. DD-PBE0 has 1/ε∞ = 0.265 of exact exchange, by the film's calculated ε∞, and HISS is a double range-separated hybrid. An even number of electrons was relaxed without spin, and then tested for a lower magnetic state in r²SCAN, but in the hybrids only at saddles with a narrow gap. \"HSE06, relaxed\" is no single point, but has each structure converged again in HSE06. At each charge DFT relaxed starting structures about the site, and for a full shell that stayed there a learned potential proposed more. The lowest form at the site was taken, which needn't be the lowest in the cell. Where hops were searched, it then settled, step by step, into any lower minimum that it reaches with its electrons kept, either over less than 0.2 eV or, if that minimum is no hop away, by a way no higher than its lowest hop. Values are for the settled form unless they say otherwise. H was searched throughout one sphere, of radius 3.5 Å about an O, so its forms lie at different places. At +1 it's a hydroxyl. At −1 it was searched as H⁻ on metal, and separately as a hydroxyl beside two electrons that metals trap within 4.2 Å of the H, and a level takes the lower of those in each method unless it says otherwise. That second search mostly began by drawing two metals together as the O between them made way, or by making room for a lone pair on any Sn, Sb or Ge. It had no learned potential, hops or settling, so how fast its form arises is unknown, and charge 0 wasn't started from it. A hop moves an O or H by over 1.5 Å to another site, or changes what an H is bonded to. It keeps any trapped electrons at every minimum and saddle on its way, and in r²SCAN has a barrier back of at least 0.15 eV. Its barrier is r²SCAN's highest saddle over the start, with no zero-point energy or correction for images. Where it has several, those within 0.1 eV of that one were tested too, and some lower ones, as where its prefactor is large. Its rate adds the waiting time over any of them that lengthens the wait by a quarter or more in some method. An untested one may still be the slowest. A rate is along that one way, and counts no time in any minimum but the start. A hop's end may fall further. A single hop may be undone, so these aren't the activation energies of diffusion. Climbing-image nudged elastic bands (NEBs) ran towards the likeliest neighbouring minima. A saddle was sought at each hump, and any that converged was relaxed down both sides, until saddles, or NEBs with no hump, joined the two ends, or a few rounds had run. The lowest hops found are given, with each sort of end in turn. Rates are from harmonic transition-state theory with quantum modes and no thermal expansion, times Skodje and Truhlar's tunnelling factor for a parabolic barrier. A prefactor is one saddle's rate divided by exp(−barrier/kT), so it includes the zero-point energy, which the barrier leaves out. Every method's rate has r²SCAN's prefactor, in which any other mode within 15 cm⁻¹ of zero counts as 15. The modes are the whole cell's, at the lower cutoff. Structures and charges are r²SCAN's. A metal counts as bonded to O and to H within 2.65 and 2.45 Å for In, 2.65 and 2.45 Å for Mg and 2.5 and 2.25 Å for Zn. A bond to O is broken or made if it passes that by 0.15 Å on both sides. Coordinates are in Å from the O, the vacant site, the H or the middle of two H.", "film's_making": "The film is modelled by 6 cubic and periodic cells of 162 atoms, with no surface and no hydrogen of their own. They're fully oxidised (In at +3, Mg at +2, Zn at +2), so no cation dopes them, and they have no carriers. A learned potential cooled each from a melt, at 30 K/ps from 1,900 to 700 K, at no pressure. Its cations began mixed at random, and cells so small can't show whether they would separate. 1 more of this film's cells was dropped for beginning to crystallise. r²SCAN relaxed the cells to zero pressure, though a cube keeps a shear stress, mostly of 1 to 2 GPa, and aged them: it put a vacancy (neutral, and +2) or a proton at each O, or a hydride beside each metal atom, relaxed, undid that and relaxed again, and kept forms that were over 0.04 eV lower with no O–O or metal–metal bond. A wider search can still find lower ones. A sputtered or ALD film isn't made so, and its structure may differ.", "known_errors": "A random sample of defects was repeated, across some tens of amorphous oxides of In or Sn with various other cations. At the same structures, 55 r²SCAN barriers differed in VASP by 0.04 eV (root mean square; 5% of their mean). Against the RPA at the same structures, 227 barriers differed by 14% of their mean in r²SCAN, 8% in HSE06, 7% in DD-PBE0 and 18% in HISS (root mean squares). On average r²SCAN's were 7% lower, and HISS's 7% higher. The following tests are of the same methods in amorphous In–Ga–Zn oxides, and not in this film. At 34 sites r²SCAN's search was repeated with twice the effort and another seed. Of their 50 lowest barriers, 37 stayed within 0.05 eV. The rest moved by a median of 24%, and three several-fold, mostly as the defect began in another form. At the full cutoff and with opposite finite differences, 12 hops' r²SCAN prefactors moved by 0.08 of a decade (root mean square; 20%), but the harmonic approximation itself wasn't tested. Converged again in cells eight times as large, in r²SCAN at the lower cutoff, 61 barriers moved by 0.10 eV (root mean square; 12% of their mean), and most where the defect rearranges the film widely. Nine more had saddles whose filled level lay over r²SCAN's conduction edge or within 0.3 eV of it, and at least four of those ionised. Even with their electrons kept at the defect, the nine fell by 25% on average (17% in HSE06 at those structures), and two by over 75%. ", "lab_check": "Nothing that this method gives for defects in this film has been checked against measurements. Against six measured amorphous oxides with Sn or Mg, HSE06's gaps were on average 31% too narrow, and HISS's and DD-PBE0's 12 and 15% off (root mean squares). What follows is of the same method in oxides of In, Ga and Zn alone. We found no measurement of single hops in a film, or of H⁻'s, so only H⁺'s long-range diffusion was tested. For H⁺ in crystalline In₂O₃, HSE06's diffusivity at 450 °C was 6 times the measured one, within our bar of 30 times, but its activation energy was 44% (0.21 eV) too high, which misses our bar of 25%. In amorphous InGaZnO₄, HSE06's diffusivity (a geometric mean of eight cells) was off from four measured ones by a factor of 12 (from the logarithms' root mean square), within the bar of 30, being about 12 times too low at 100 °C and 19 times too high at 400. Its activation energy was 54% (0.44 eV) over the slope through those four, which misses the bar of 25%, and the other methods' were 46 to 68% over. The search was widened after the first comparison, in which HSE06 had a factor of 14 and 61%. The four are from one study, by way of a later paper's figure, of films rich in H whose ratio we took to be 1:1:1, and don't lie on one line: deuterium's slope up to 200 °C is 0.89 eV, and H's from 300 °C is 1.29. In crystalline ZnO, where we set no bar as measured slopes disagree, HSE06's diffusivity at 300 °C was about 85 times two measured ones, which traps may lower. Models of films' anneals and transistors' drift that were built on like calculations have missed their tests against measurements.", "cell": {"atoms": "In36 Mg12 Zn24 O90", "side_Å": 12.73, "film's_density_g/cm³": 5.93}, "site": "cell 3, site 73, an O that was chosen at random, apart from its cell's others", "charges": [{"charge": "+1", "start": {"hydrogen_is": "a hydroxyl", "hydrogen": [{"nearest_O_Å": 0.978, "next_O_Å": 2.03, "between_those_O_Å": 2.91, "nearest_O's_metals": "In at 2.20 Å (6 O), In at 2.22 Å (5 O), Mg at 2.22 Å (6 O)", "Bader_charge_e": 0.59}]}, "search": "15 relaxations at neighbouring places, 32 NEBs and 47 saddles", "hops": [{"hop": "the proton moves to another O", "saddles_on_the_way": 1, "H_moves_Å": [1.14], "film's_change": {"furthest_move": "O by 0.43 Å", "bonds_broken": "1 Zn–O", "bonds_made": "1 In–O"}, "saddle": {"its_unstable_mode_moves_most": "H", "hydrogen": [{"nearest_O_Å": 1.217, "next_O_Å": 1.27, "between_those_O_Å": 2.45, "nearest_O's_metals": "In at 2.14 Å (5 O), In at 2.24 Å (5 O), In at 2.38 Å (6 O)", "Bader_charge_e": 0.6}], "atoms_within_3.5_Å_of_the_moving_H_xyz": "H 0.00 0.00 0.00; O -0.74 0.96 0.13; O 1.04 -0.70 -0.17; In 1.13 1.96 0.34; In -0.83 1.29 -2.09; O 1.23 1.63 -1.80; In 1.68 -1.11 1.84; In 2.50 -0.22 -1.69; O 1.67 1.15 2.26; Mg 1.03 -2.87 -0.91; In -2.42 1.26 1.79; O -3.02 -0.85 1.26; O 0.11 -2.27 2.59", "imaginary_wavenumber_cm⁻¹": 1111}, "end": {"hydrogen_is": "a hydroxyl", "hydrogen": [{"nearest_O_Å": 0.976, "next_O_Å": 2.09, "between_those_O_Å": 2.74, "nearest_O's_metals": "In at 2.19 Å (6 O), In at 2.35 Å (5 O), In at 2.35 Å (6 O)", "Bader_charge_e": 0.59}]}, "end_over_the_start_eV": {"r²SCAN": 0.03, "HSE06": 0.01, "DD-PBE0": 0.01, "HISS": -0.03, "HSE06, relaxed": 0.01}, "barrier_eV": {"r²SCAN": 0.33, "HSE06": 0.35, "DD-PBE0": 0.36, "HISS": 0.45, "HSE06, relaxed": 0.35}, "barrier's_range_across_methods": {"eV": 0.12, "percent_of_their_mean": 32}, "zero-point_change_eV": -0.13, "rates": {"100 °C": {"prefactor_THz": 970.0, "log10_of_the_rate_per_second": {"r²SCAN": 10.5, "HSE06": 10.3, "DD-PBE0": 10.1, "HISS": 9.0, "HSE06, relaxed": 10.3}, "range_in_decades": 1.6, "H's_rate_over_D's": 5.4}, "250 °C": {"prefactor_THz": 240.0, "log10_of_the_rate_per_second": {"r²SCAN": 11.2, "HSE06": 11.0, "DD-PBE0": 10.9, "HISS": 10.1, "HSE06, relaxed": 11.0}, "range_in_decades": 1.1, "H's_rate_over_D's": 3.2}, "400 °C": {"prefactor_THz": 120.0, "log10_of_the_rate_per_second": {"r²SCAN": 11.6, "HSE06": 11.4, "DD-PBE0": 11.3, "HISS": 10.7, "HSE06, relaxed": 11.5}, "range_in_decades": 0.9, "H's_rate_over_D's": 2.5}}}, {"hop": "the proton moves to another O", "saddles_on_the_way": 1, "H_moves_Å": [1.97], "film's_change": {"furthest_move": "O by 0.57 Å", "move_over_0.5_Å": "2 O", "bonds_broken": "1 Zn–O", "bonds_made": "2 In–O"}, "saddle": {"its_unstable_mode_moves_most": "H", "hydrogen": [{"nearest_O_Å": 1.192, "next_O_Å": 1.35, "between_those_O_Å": 2.5, "nearest_O's_metals": "In at 2.16 Å (6 O), In at 2.24 Å (5 O), Mg at 2.32 Å (6 O)", "Bader_charge_e": 0.59}], "atoms_within_3.5_Å_of_the_moving_H_xyz": "H 0.00 0.00 0.00; O 0.88 0.79 -0.11; O -0.64 -1.19 0.08; Mg 1.22 -1.34 -0.95; In 1.65 0.56 1.89; O 1.96 -1.58 0.97; O 0.14 -0.63 2.69; Zn 0.22 -2.29 1.60; O 0.54 -0.79 -2.86; In -2.69 -1.48 0.44; In 2.44 1.39 -1.61; O -3.00 0.84 1.30", "imaginary_wavenumber_cm⁻¹": 1156}, "end": {"hydrogen_is": "a hydroxyl", "hydrogen": [{"nearest_O_Å": 0.971, "next_O_Å": 2.31, "between_those_O_Å": 2.74, "nearest_O's_metals": "Zn at 2.14 Å (4 O), In at 2.17 Å (6 O), Mg at 2.19 Å (6 O)", "Bader_charge_e": 0.57}]}, "end_over_the_start_eV": {"r²SCAN": -0.27, "HSE06": -0.22, "DD-PBE0": -0.22, "HISS": -0.21, "HSE06, relaxed": -0.22}, "barrier_eV": {"r²SCAN": 0.64, "HSE06": 0.73, "DD-PBE0": 0.75, "HISS": 0.88, "HSE06, relaxed": 0.73}, "barrier's_range_across_methods": {"eV": 0.24, "percent_of_their_mean": 32}, "zero-point_change_eV": -0.16, "rates": {"100 °C": {"prefactor_THz": 680.0, "log10_of_the_rate_per_second": {"r²SCAN": 6.2, "HSE06": 4.9, "DD-PBE0": 4.7, "HISS": 3.0, "HSE06, relaxed": 4.9}, "range_in_decades": 3.2, "H's_rate_over_D's": 6.4}, "250 °C": {"prefactor_THz": 120.0, "log10_of_the_rate_per_second": {"r²SCAN": 7.9, "HSE06": 7.0, "DD-PBE0": 6.8, "HISS": 5.6, "HSE06, relaxed": 7.0}, "range_in_decades": 2.3, "H's_rate_over_D's": 3.4}, "400 °C": {"prefactor_THz": 53.0, "log10_of_the_rate_per_second": {"r²SCAN": 9.0, "HSE06": 8.2, "DD-PBE0": 8.1, "HISS": 7.2, "HSE06, relaxed": 8.2}, "range_in_decades": 1.8, "H's_rate_over_D's": 2.6}}}, {"hop": "the proton moves to another O", "saddles_on_the_way": 1, "H_moves_Å": [2.71], "film's_change": {"furthest_move": "O by 0.54 Å", "move_over_0.5_Å": "1 O", "bonds_made": "2 In–O"}, "saddle": {"its_unstable_mode_moves_most": "H", "hydrogen": [{"nearest_O_Å": 1.223, "next_O_Å": 1.3, "between_those_O_Å": 2.48, "nearest_O's_metals": "In at 2.13 Å (5 O), Mg at 2.16 Å (6 O), In at 2.28 Å (6 O)", "Bader_charge_e": 0.58}], "atoms_within_3.5_Å_of_the_moving_H_xyz": "H 0.00 0.00 0.00; O 0.58 0.45 0.98; O -0.20 -0.73 -1.06; Mg 0.87 -1.65 0.59; In 2.17 1.16 -0.26; O 2.63 -0.98 -0.47; In -0.07 0.32 -2.92; O -1.14 -2.34 1.47; In -1.25 2.74 -0.61; O 0.82 2.98 -0.34; O 1.97 1.08 -2.32; In 1.21 0.26 3.16; In -0.43 -2.93 -1.73; O 1.59 -1.88 2.44", "imaginary_wavenumber_cm⁻¹": 1305}, "end": {"hydrogen_is": "a hydroxyl", "hydrogen": [{"nearest_O_Å": 0.97, "next_O_Å": 2.5, "between_those_O_Å": 2.77, "nearest_O's_metals": "Mg at 2.14 Å (6 O), In at 2.22 Å (6 O), In at 2.35 Å (5 O)", "Bader_charge_e": 0.56}]}, "end_over_the_start_eV": {"r²SCAN": -0.23, "HSE06": -0.23, "DD-PBE0": -0.24, "HISS": -0.26, "HSE06, relaxed": -0.24}, "barrier_eV": {"r²SCAN": 0.81, "HSE06": 0.83, "DD-PBE0": 0.84, "HISS": 0.91, "HSE06, relaxed": 0.82}, "barrier's_range_across_methods": {"eV": 0.1, "percent_of_their_mean": 12}, "zero-point_change_eV": -0.12, "rates": {"100 °C": {"prefactor_THz": 660.0, "log10_of_the_rate_per_second": {"r²SCAN": 3.9, "HSE06": 3.6, "DD-PBE0": 3.5, "HISS": 2.5, "HSE06, relaxed": 3.8}, "range_in_decades": 1.4, "H's_rate_over_D's": 8.4}, "250 °C": {"prefactor_THz": 110.0, "log10_of_the_rate_per_second": {"r²SCAN": 6.2, "HSE06": 6.1, "DD-PBE0": 5.9, "HISS": 5.2, "HSE06, relaxed": 6.2}, "range_in_decades": 1.0, "H's_rate_over_D's": 3.7}, "400 °C": {"prefactor_THz": 51.0, "log10_of_the_rate_per_second": {"r²SCAN": 7.6, "HSE06": 7.5, "DD-PBE0": 7.4, "HISS": 6.9, "HSE06, relaxed": 7.6}, "range_in_decades": 0.8, "H's_rate_over_D's": 2.7}}}]}, {"charge": "−1", "start": {"hydrogen_is": "H on metal", "hydrogen": [{"nearest_O_Å": 2.459, "its_metals": "Zn at 1.59 Å (3 O), Zn at 1.75 Å (4 O)", "Bader_charge_e": -0.42}]}, "search": "22 relaxations at neighbouring places, 13 NEBs and 18 saddles", "ionising": "It can give electrons to the conduction band, as it becomes a hydroxyl. In r²SCAN the lowest such way found has its top 1.24 eV over the start. That is only an upper bound, and has no rate, since the band lies well over its true edge at this k-point. That way is lower than any hop that was found at this charge, so in r²SCAN it would probably ionise first.", "hops": [{"hop": "H moves among the metals", "saddles_on_the_way": 2, "H_moves_Å": [3.47], "film's_change": {"furthest_move": "O by 0.89 Å", "move_over_0.5_Å": "3 O and 1 Zn", "bonds_broken": "1 Mg–O and 1 Zn–O", "bonds_made": "1 In–O and 1 Zn–O"}, "saddle": {"its_unstable_mode_moves_most": "H", "hydrogen": [{"nearest_O_Å": 2.211, "its_metals": "In at 1.93 Å (5 O), Zn at 2.16 Å (4 O)", "Bader_charge_e": -0.47}], "atoms_within_3.5_Å_of_the_moving_H_xyz": "H 0.00 0.00 0.00; In -1.04 -0.88 1.36; Zn 1.12 1.84 0.22; O 1.92 0.53 -0.97; Zn 1.93 -1.19 -0.43; O 0.66 -0.21 2.40; O -2.29 -0.99 -0.43; Zn -1.27 -1.15 -2.09; O -1.30 0.86 -2.23; Zn -2.54 0.93 -0.58; Zn 0.68 1.13 -2.54; O -2.24 0.86 1.71; O -0.94 -2.97 0.71; O 2.06 -2.55 0.77; O 0.74 2.84 -1.66", "imaginary_wavenumber_cm⁻¹": 506}, "end": {"hydrogen_is": "H on metal", "hydrogen": [{"nearest_O_Å": 2.344, "its_metals": "Zn at 1.64 Å (4 O), Zn at 2.23 Å (5 O), In at 2.34 Å (6 O)", "Bader_charge_e": -0.46}]}, "end_over_the_start_eV": {"r²SCAN": 1.0, "HSE06": 1.08, "DD-PBE0": 1.08, "HISS": 1.13, "HSE06, relaxed": 1.07}, "barrier_eV": {"r²SCAN": 1.43, "HSE06": 1.48, "DD-PBE0": 1.48, "HISS": 1.57, "HSE06, relaxed": 1.48}, "barrier's_range_across_methods": {"eV": 0.14, "percent_of_their_mean": 9}, "zero-point_change_eV": -0.05, "rates": {"100 °C": {"prefactor_THz": 26.0, "log10_of_the_rate_per_second": {"HSE06": -6.6, "DD-PBE0": -6.6, "HISS": -7.8, "HSE06, relaxed": -6.6}, "range_in_decades": 1.2, "H's_rate_over_D's": 2.0}, "250 °C": {"prefactor_THz": 19.0, "log10_of_the_rate_per_second": {"HSE06": -1.0, "DD-PBE0": -1.0, "HISS": -1.9, "HSE06, relaxed": -1.0}, "range_in_decades": 0.9, "H's_rate_over_D's": 1.7}, "400 °C": {"prefactor_THz": 16.0, "log10_of_the_rate_per_second": {"HSE06": 2.1, "DD-PBE0": 2.1, "HISS": 1.4, "HSE06, relaxed": 2.1}, "range_in_decades": 0.7, "H's_rate_over_D's": 1.6}}, "notes": ["At the saddle, in r²SCAN, the highest filled level lies over the conduction edge or within 0.3 eV of it, so in a larger cell the band may take its electrons.", "At the end, in r²SCAN, the highest filled level lies over the conduction edge or within 0.3 eV of it, so in a larger cell the band may take its electrons."]}, {"hop": "H moves among the metals", "saddles_on_the_way": 2, "H_moves_Å": [2.96], "film's_change": {"furthest_move": "O by 1.51 Å", "move_over_0.5_Å": "3 O and 1 Zn", "bonds_broken": "2 In–O, 1 Mg–O and 1 Zn–O", "bonds_made": "3 Zn–O"}, "saddle": {"its_unstable_mode_moves_most": "H", "hydrogen": [{"nearest_O_Å": 2.338, "its_metals": "Zn at 1.78 Å (4 O), In at 2.01 Å (5 O)", "Bader_charge_e": -0.44}], "atoms_within_3.5_Å_of_the_moving_H_xyz": "H 0.00 0.00 0.00; Zn -0.49 1.71 0.02; In 0.77 -0.98 -1.58; O -2.26 0.52 -0.26; O 1.64 -1.60 0.48; O 1.04 1.75 -1.20; O -0.79 -2.31 -1.01; Mg -1.92 0.16 1.81; Mg -0.01 -2.65 0.76; Zn 1.35 -0.86 2.28; O -0.27 0.00 2.97; O -1.75 -1.91 1.51; O -1.27 2.06 1.78; In -2.65 -1.56 -0.49; O 2.87 -0.44 -1.86", "imaginary_wavenumber_cm⁻¹": 139}, "end": {"hydrogen_is": "H on metal", "hydrogen": [{"nearest_O_Å": 2.338, "its_metals": "In at 1.85 Å (5 O), In at 2.02 Å (5 O), Zn at 2.18 Å (4 O)", "Bader_charge_e": -0.43}]}, "end_over_the_start_eV": {"r²SCAN": 0.67, "HSE06": 0.59, "DD-PBE0": 0.58, "HISS": 0.51, "HSE06, relaxed": 0.58}, "barrier_eV": {"r²SCAN": 1.87, "HSE06": 1.88, "DD-PBE0": 1.88, "HISS": 1.94, "HSE06, relaxed": 1.88}, "barrier's_range_across_methods": {"eV": 0.08, "percent_of_their_mean": 4}, "zero-point_change_eV": -0.02, "rates": {"100 °C": {"prefactor_THz": 3.0, "log10_of_the_rate_per_second": {"HSE06": -12.9, "DD-PBE0": -13.0, "HISS": -13.8, "HSE06, relaxed": -12.9}, "range_in_decades": 0.9, "H's_rate_over_D's": 1.4}, "250 °C": {"prefactor_THz": 2.6, "log10_of_the_rate_per_second": {"HSE06": -5.7, "DD-PBE0": -5.7, "HISS": -6.3, "HSE06, relaxed": -5.7}, "range_in_decades": 0.6, "H's_rate_over_D's": 1.3}, "400 °C": {"prefactor_THz": 2.4, "log10_of_the_rate_per_second": {"HSE06": -1.7, "DD-PBE0": -1.7, "HISS": -2.2, "HSE06, relaxed": -1.7}, "range_in_decades": 0.5, "H's_rate_over_D's": 1.2}}, "notes": ["At the saddle, in r²SCAN, the highest filled level lies over the conduction edge or within 0.3 eV of it, so in a larger cell the band may take its electrons."]}]}], "note_on_the_runs": "A run of rough relaxations has up to four, with the time of all and the steps of the longest.", "run_times": ["rough r²SCAN relaxations of a search, in our DFT code, 10 runs (163 atoms): 278 to 1,401 s each on 4 vCPUs (AMD EPYC, Intel Xeon).", "rough r²SCAN bands, with their saddles and descents, in our DFT code, 45 runs (163 atoms): 565 to 9,290 s each on 4 vCPUs (AMD EPYC, Intel Xeon).", "r²SCAN saddle search and single point, in our DFT code, 6 runs (163 atoms): 181 to 956 s each on 8 vCPUs (AMD EPYC, Intel Xeon).", "single points in HSE06, DD-PBE0, HISS, with the search for lower states, in our DFT code, 10 runs (163 atoms): 37 to 149 s each on one H100.", "HSE06 saddle search and single point, in our DFT code, 5 runs (163 atoms): 28 to 38 s each on one H100.", "r²SCAN relaxation and single point, in our DFT code, 5 runs (163 atoms): 155 to 535 s each on 8 vCPUs (AMD EPYC, Intel Xeon).", "HSE06 relaxation and single point, in our DFT code, 5 runs (163 atoms): 23 to 30 s each on one H100.", "the whole cell's rough r²SCAN force constants, by finite differences, in our DFT code, 7 runs (163 atoms): 192 to 246 s each on one H100."]}